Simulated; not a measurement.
{"formula": "Cu5Cr2O2(PO4)4", "space_group": "C2/m", "property": "relaxed structure and formation energy", "method": {"name": "r²SCAN+U (U = 3 eV on Cu and 1 eV on Cr)", "program": "dft", "known_error": "On oxides, oxysalts and halides of mono- and divalent Cu in our tests, each left out of the fit of its elements' energies, it missed measured formation enthalpies by 0.02 eV per atom on average. Its competing phases and elements may have used any of our builds. Put on one zero, their energies agreed within 0.13 meV per atom in nine of ten, but about one magnetic run in fifty ended in another state."}, "notes": ["A learned potential took the relaxation's first steps, and DFT finished it. No distortion of lower symmetry was looked for, except any that an order of spins or orbitals brings, so the crystal may be unstable against one.", "The hull is built from a list of measured and predicted phases of these elements, in the same method. Most of those were relaxed by a learned potential and then loosely by DFT, which in a few left the potential's cell as it was.", "The energies of the metals with a U, and of O₂, F₂ and Cl₂, each have a shift that is fitted to measured formation enthalpies.", "A label such as Cu1 counts that element's sites, in the structure's order.", "The formation energy is relative to Cu's fitted energy, Cr's fitted energy, black P (measured enthalpies usually start from red P or else from white P, which lies higher) and O₂'s fitted energy.", "Our list of phases has no other structure of this formula, so none was compared.", "In our tests on ten oxides and oxychlorides of divalent Cu, the gap in r²SCAN with a U missed measured ones by 0.4 eV on average, and was from 1.0 too narrow to 0.4 too wide.", "r²SCAN+U can choose the wrong magnetic order, or give one to a crystal that really has none."], "caution": "Some of these results are doubtful; see the notes after them.", "structure": {"cell": {"a": 12.978, "b": 6.354, "c": 8.293, "beta": 112.05}, "sites": [["Cu", "2a", 0, 0, 0], ["Cu", "8j", 0.1229, 0.2431, 0.7692], ["Cr", "4i", 0.3924, 0, 0.5287], ["P", "4i", 0.1268, 0, 0.4101], ["P", "4i", 0.3432, 0, 0.904], ["O", "4i", 0.0233, 0, 0.2383], ["O", "4i", 0.2144, 0, 0.861], ["O", "4i", 0.2318, 0, 0.3713], ["O", "4i", 0.3636, 0, 0.7374], ["O", "4i", 0.4448, 0, 0.3369], ["O", "8j", 0.1116, 0.2965, 0.9927], ["O", "8j", 0.1163, 0.1922, 0.5178]], "relaxed_in": "r²SCAN+U (U = 3 eV on Cu and 1 eV on Cr)", "before_relaxation": {"source": "a calculated one from the Open Quantum Materials Database", "space_group": "C2/m", "cell": {"a": 12.92, "b": 6.35, "c": 8.271, "beta": 112.3}, "sites": [["Cu", "2a", 0, 0, 0], ["Cu", "8j", 0.1234, 0.2417, 0.7707], ["Cr", "4i", 0.3913, 0, 0.5268], ["P", "4i", 0.1261, 0, 0.4098], ["P", "4i", 0.3444, 0, 0.906], ["O", "4i", 0.0198, 0, 0.2389], ["O", "4i", 0.2152, 0, 0.868], ["O", "4i", 0.2293, 0, 0.363], ["O", "4i", 0.3627, 0, 0.7374], ["O", "4i", 0.4442, 0, 0.3334], ["O", "8j", 0.1096, 0.294, 0.992], ["O", "8j", 0.1181, 0.1916, 0.5218]]}}, "values": {"formation_energy_eV_per_atom": -1.946, "energy_above_hull_meV_per_atom": 0, "band_gap_eV": 1.05, "gap_is_direct": false, "least_direct_gap_eV": 1.11, "density_g_per_cm3": 4.37, "volume_Å3_per_atom": 10.93, "magnetic_order": "ferrimagnetic", "kind_of_order_is_decided_in_this_method": false, "net_moment_μB_per_formula_unit": 1.0, "dimensions_of_bonding": 3, "is_polar": false, "nearest_neighbours_Å": {"P–O": 1.5, "Cu–O": 1.88, "Cr–O": 1.9}, "neighbours": {"Cu1": "6 O (2 at 1.88 and 4 at 2.39 Å, the nearest two 180° apart)", "Cu2": "5 O (4 at 1.91 to 2.08 and 1 at 2.43 Å) [distorted CuO₅ square pyramid]", "Cr": "6 O at 1.90 to 2.00 Å [CrO₆ octahedron, angles 80 to 99°]", "P1 and P2": "4 O at 1.50 to 1.57 Å", "O1": "1 P at 1.55 Å and 3 Cu (1 at 1.88 and 2 at 2.43 Å)", "O2": "1 P at 1.57 Å and 2 Cu at 1.92 Å", "O3 and O4": "1 P at 1.50 to 1.51 Å and 1 Cr at 1.90 to 2.00 Å (P–O–Cr 131 to 179°)", "O5": "2 Cu at 1.91 Å and 2 Cr at 1.95 and 1.98 Å", "O6": "1 P at 1.54 Å and 2 Cu at 1.94 and 2.39 Å", "O7": "1 P at 1.55 Å, 1 Cr at 1.99 Å and 1 Cu at 2.08 Å"}, "shortest_distances_of_other_pairs_Å": {"Cu–Cr": 2.91, "Cr–Cr": 3.0, "Cu–Cu": 3.09}, "lowest_mixture_of_other_formulas": [{"formula": "Cu3(PO4)2", "space_group": "P-1", "share_of_atoms": 0.747, "formation_energy_eV_per_atom": -1.772, "structure_is_from": "the Materials Project"}, {"formula": "CrPO4", "space_group": "Imma", "share_of_atoms": 0.138, "formation_energy_eV_per_atom": -2.47, "structure_is_from": "the Materials Project"}, {"formula": "Cr2O3", "space_group": "R-3c", "share_of_atoms": 0.115, "formation_energy_eV_per_atom": -2.375, "structure_is_from": "the Materials Project"}], "energy_above_that_mixture_meV_per_atom": -9}, "notes_on_the_results": {"notes": ["Through its 6 O, Cu1 shares edges with 4 Cu, and corners with 6 P. Through its 5 O, Cu2 shares edges with 2 Cu and 1 Cr, and corners with 1 Cu (Cu–O–Cu 118°), 1 Cr and 4 P. Through its 6 O, Cr shares edges with 2 Cu and 1 Cr, and corners with 2 Cu and 4 P. Through its 4 O, P1 shares corners with 5 Cu and 3 Cr. Through its 4 O, P2 shares corners with 6 Cu and 1 Cr.", "The magnetic order is undecided, since the lowest states are too close to rank with confidence.", "The gap depends on the order: in r²SCAN+U and on the same k-points, another state, with opposed spins and no net moment, has a gap that is 0.07 eV wider.", "Occupations of the d shells' natural orbitals, out of 1 for each spin, with U = 1 eV on Cr and 3 eV on Cu: Cu1, majority 1.00 × 3, 0.99, 0.98 and minority 1.00 × 4, 0.25; Cu2, majority 1.00 × 3, 0.99, 0.98 and minority 1.00 × 2, 0.99, 0.98, 0.32; Cr, majority 0.98, 0.97 × 2, 0.30, 0.28 and minority 0.24, 0.22, 0.09 × 2, 0.08.", "The electrons with a U may settle in several states, and this is the lowest that a search found in this cell.", "The band gap is indirect, from the zone-boundary point k = (0.5, 0.5, 0) to the zone-boundary point k = (1, 0, −0.5). Both edges of the gap belong to the majority spin. The least direct gap within one spin lies at the zone-boundary point k = (1, 0, −0.5). Here k is in the reciprocal axes of the conventional cell."]}, "run_times": {"relaxation_and_ground_state": ["The learned potential PET-OMat, first guess at the structure, which DFT may not use (29 atoms): 8 s on 4 vCPUs (Intel Xeon).", "r²SCAN+U single point, 32 runs: from 9 s (29 atoms, 30 k-points, spin-polarised) to 75 s (58 atoms, 72 k-points, spin-polarised) on 16 vCPUs (AMD EPYC), summing to 18 min.", "r²SCAN+U single point, 2 runs (29 atoms, 18 k-points, spin-polarised, light settings): 19 to 20 s each on 4 vCPUs (AMD EPYC).", "r²SCAN+U search for the lowest filling of the orbitals, 2 runs (29 atoms, 12 k-points, spin-polarised, light settings): 29 s to 2.0 min each on 4 vCPUs (AMD EPYC).", "r²SCAN+U relaxation, 3 runs (spin-polarised): from 18 s (29 atoms, 30 k-points, 5 steps) to 32 s (58 atoms, 18 k-points, 5 steps) on 16 vCPUs (AMD EPYC), summing to 79 s.", "r²SCAN+U single point with band energies, 2 runs (29 atoms, 144 k-points, spin-polarised): 41 s (bands at 63 k-points) and 51 s (bands at 89 k-points) on 16 vCPUs (AMD EPYC).", "Together these used 5.7 vCPU-hours."]}}